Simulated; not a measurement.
{"formula": "Li5CoH8", "space_group": "Cmmm", "property": "band gap", "method": {"name": "HSE06, without phonons or spin–orbit coupling, but for the values that name the coupling", "program": "dft", "known_error": "In our tests on eight compounds of Cr, Fe, Co or Ni without moments, HSE06's gap was always wider than the measured one, by 0.5 to 2.3 eV, about as much as it lay above plain r²SCAN's."}, "notes": ["If this gap lies between the filled and the empty d levels of Co, HSE06 may overstate it, since in pyrite it sets such levels over 1 eV farther apart than GW does (Zhang and Jiang, 2021, Front. Chem. 9, 747972).", "HSE06's band edges were sought on its k-mesh, at points where the ground state's bands lie at or near their edges, and where its own levels pointed to a narrower gap. So a place that symmetry doesn't fix is usually taken from those bands, and is only rough.", "Coordinates of k are in the reciprocal axes of the conventional cell."], "values": {"band_gap_eV": 3.58, "gap_type": "indirect", "valence_top_at": "Γ", "conduction_bottom_at": "zone-boundary point k = (0, 1, 0.5)", "least_direct_gap_eV": 4.53, "least_direct_gap_at": "near k = (0.14, 1, 0)", "band_gap_with_spin_orbit_eV": 3.58}, "structure": {"cell": {"a": 5.526, "b": 7.63, "c": 5.514}, "sites": [["Li", "2a", 0, 0, 0], ["Li", "8m", 0.25, 0.25, 0.2498], ["Co", "2d", 0, 0, 0.5], ["H", "4i", 0, 0.2585, 0], ["H", "4j", 0, 0.2008, 0.5], ["H", "8o", 0.1997, 0, 0.3058]], "relaxed_in": "r²SCAN", "starting_structure": "a calculated one, made by putting other elements into a structure from the Materials Project or the Crystallography Open Database and relaxing it with the learned potential PET-OMat"}, "ground_state": {"method": "r²SCAN", "program": "dft", "energy_above_hull_meV_per_atom": 20, "band_gap_eV": 2.76, "magnetic_order": "none"}, "notes_on_the_results": {"notes": ["Spin–orbit coupling doesn't change the gap in r²SCAN on this structure, and so is taken not to change HSE06's."]}, "run_times": {"this_property": ["HSE06 single point with band energies (14 atoms, 84 k-points, bands at 8 k-points): 12 s on 16 vCPUs (Intel Xeon).", "r²SCAN+SOC single point with band energies (14 atoms, 72 k-points, with a search for the band edges over many further k-points): 16 s on 16 vCPUs (Intel Xeon).", "Together these used 7.5 vCPU-minutes.", "Of these, the runs added for a study of the band edges with spin–orbit coupling (methods run: r²SCAN+SOC) used 4.3 vCPU-minutes.", "A calculation may also rest on runs that weren't added for it."]}}